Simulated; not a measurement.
{"formula": "SrPtH2Cl8", "space_group": "P-1", "property": "Bader charges", "method": {"name": "r²SCAN+rVV10, with Bader's analysis of the density", "program": "our DFT code", "known_error": "In our tests on over 100 crystals, our DFT code's and VASP's mean charges of an element differed by 0.01 e in the median, and by about 0.3 e at most, in perchlorates, where our DFT code's match a calculation with all the electrons."}, "notes": ["Sites are numbered by element in the order of the structure's list, and are given only where an element's atoms differ by 0.05 e or more.", "A Bader charge is not an oxidation state: in a salt it's usually smaller, and in an alloy it also counts how the atoms share the space.", "Our own script averages the atoms' charges, and gives any maximum of the density on a bond between two like atoms of a non-metal or metalloid to those atoms.", "The values leave out spin–orbit coupling.", "The remaining notes are on the crystal's structure and ground state.", "In our tests on compounds of Rh, Ir, Pd, Pt or Au with oxygen or a halogen, the gap in r²SCAN+rVV10 was typically 30 to 50% narrower than HSE06's, which may itself be too wide."], "structure": {"cell": {"a": 6.198, "b": 6.316, "c": 7.918, "alpha": 84.7, "beta": 70.32, "gamma": 77.93}, "sites": [["Sr", "1a", 0, 0, 0], ["Pt", "1b", 0, 0, 0.5], ["H", "2i", 0.2666, 0.6041, 0.7197], ["Cl", "2i", 0.2228, 0.1317, 0.6377], ["Cl", "2i", 0.2319, 0.6564, 0.4879], ["Cl", "2i", 0.2582, 0.0889, 0.2223], ["Cl", "2i", 0.2865, 0.5673, 0.8868]], "relaxed_in": "r²SCAN+rVV10", "starting_structure": "a calculated one from the Alexandria database"}, "values": {"mean_charges_e": {"Sr": 1.65, "Pt": 1.08, "H": 0.4, "Cl": -0.44}, "charges_of_unlike_sites_e": {"Cl1": -0.45, "Cl2": -0.38, "Cl3": -0.47, "Cl4": -0.48}, "mean_basin_volumes_Å3": {"Sr": 19.6, "Pt": 14.3, "H": 2.9, "Cl": 30.4}}, "ground_state": {"method": "r²SCAN+rVV10", "program": "our DFT code", "energy_above_hull_meV_per_atom": 49, "magnetic_order": "none"}, "run_times": {"this_property": ["Our DFT code, r²SCAN+rVV10 single point with Bader charges (12 atoms, 144 k-points): 13 s on 16 vCPUs (Intel Xeon)."]}}